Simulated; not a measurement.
{"formula": "Nb2Ni2Ir", "space_group": "P4/mbm", "property": "Mössbauer parameters", "of": {"nucleus": "193Ir"}, "method": {"name": "r²SCAN", "program": "dft", "known_error": "These runs use's own PAW data, which differ from the ground state's."}, "notes": ["Spin–orbit coupling is left out, which can move the gradients at and beside Ir. In our tests it moved some heavy elements' by next to nothing, and Bi's in Bi₂Se₃ by over half."], "values": {"sites": {"Ir": {"isomer_shift_mm_per_s": 0.6, "quadrupole_splitting_mm_per_s": 3.49, "Vzz_1e21_V_per_m2": 22.6, "asymmetry": 0, "Vzz_axis": "along c"}}}, "structure": {"cell": {"a": 6.699, "c": 3.134}, "sites": [["Nb", "4g", 0.1772, 0.6772, 0], ["Ni", "4h", 0.3753, 0.8753, 0.5], ["Ir", "2b", 0, 0, 0.5]], "relaxed_in": "r²SCAN", "starting_structure": "a calculated one from the Alexandria database"}, "ground_state": {"method": "r²SCAN", "program": "dft", "energy_above_hull_meV_per_atom": 32, "magnetic_order": "none"}, "notes_on_the_results": {"notes": ["The parameters are for atoms at rest. Velocities are for the γ ray of 73 keV. The splitting has the sign of eQVzz, for the ground level's tabulated quadrupole moment Q of +751 mb (Stone, IAEA, INDC(NDS)-0833, 2021).", "By Löwdin's projections in the DFT code, Ir's d orbitals hold 7.93 electrons, and dxy + dx²−y² − (dxz + dyz)/2 − dz² is +0.03, with z along the axis of Vzz. These counts move charge from anions to cations, so they compare only between sites with like neighbours, and to about 0.03 electron. A positive imbalance makes Vzz more positive, but uneven p orbitals, which aren't counted, often outweigh it.", "The isomer shift is against Ir metal, from the density at the nucleus by a straight line that is fitted to the measured shifts of 7 sites. So few sites make the known error itself unsure, and five of them are complex ions, which we calculated in salts of our own choice."]}, "run_times": {"this_property": ["r²SCAN single point with electric field gradients (10 atoms, 2,592 k-points): 66 s on 4 vCPUs (Intel Xeon).", "r²SCAN single point with electric field gradients on a coarser k-mesh as a check (10 atoms, 1,274 k-points): 74 s on 4 vCPUs (Intel Xeon).", "r²SCAN single point (10 atoms, 648 k-points): 30 s on 4 vCPUs (AMD EPYC).", "Together these used 11 vCPU-minutes."]}}